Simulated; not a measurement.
{"formula": "CaVF5", "space_group": "C2/c", "property": "Raman spectrum", "method": {"name": "harmonic modes at Γ, from force constants by displacements in r²SCAN+U", "program": "The DFT code, with our own scripts for the modes and their symmetries", "known_error": "In our tests on 11 magnets with a gap, ten of them with a U, half of 62 measured Raman lines were met within 1.2%, and nine in ten within 3.8%."}, "notes": ["Only a few kinds of bond are examined in naming a mode's motion, so it may also stretch others.", "Scattering by magnons is left out.", "The remaining notes are on the crystal's structure and ground state.", "In our tests on five chlorides and bromides, the gap in r²SCAN with a U was up to 1.5 eV too narrow. We have tested no fluoride, whose gap may be several eV too narrow.", "r²SCAN+U can choose the wrong magnetic order, or give one to a crystal that really has none."], "structure": {"cell": {"a": 9.045, "b": 6.463, "c": 7.686, "beta": 115.29}, "sites": [["Ca", "4e", 0, 0.4536, 0.25], ["V", "4a", 0, 0, 0], ["F", "4e", 0, 0.0875, 0.25], ["F", "8f", 0.0119, 0.2956, 0.9686], ["F", "8f", 0.2304, 0.02, 0.6193]], "relaxed_in": "r²SCAN+U (U = 1 eV on V)", "starting_structure": "a calculated one from the Materials Project"}, "values": {"lines_allowed_by_symmetry": 18, "strongest_line_cm-1": null, "strongest_line_percent_of_area": null, "strongest_line_efficiency_1e-9_per_cm_per_sr": null, "total_efficiency_1e-9_per_cm_per_sr": null, "lines": [{"frequency_cm-1": 47, "symmetry": "Bg", "kinetic_energy_and_motion": "F 100%"}, {"frequency_cm-1": 48, "symmetry": "Bg", "kinetic_energy_and_motion": "F 100%"}, {"frequency_cm-1": 72, "symmetry": "Ag", "kinetic_energy_and_motion": "F 100%"}, {"frequency_cm-1": 142, "symmetry": "Ag", "kinetic_energy_and_motion": "F 99%"}, {"frequency_cm-1": 195, "symmetry": "Ag", "kinetic_energy_and_motion": "Ca 85%"}, {"frequency_cm-1": 200, "symmetry": "Ag", "kinetic_energy_and_motion": "F 99%"}, {"frequency_cm-1": 216, "symmetry": "Bg", "kinetic_energy_and_motion": "F 79%, Ca 21%"}, {"frequency_cm-1": 226, "symmetry": "Bg", "kinetic_energy_and_motion": "F 86%"}, {"frequency_cm-1": 242, "symmetry": "Bg", "kinetic_energy_and_motion": "Ca 80%, F 20%"}, {"frequency_cm-1": 245, "symmetry": "Ag", "kinetic_energy_and_motion": "F 96%"}, {"frequency_cm-1": 266, "symmetry": "Bg", "kinetic_energy_and_motion": "F 94%"}, {"frequency_cm-1": 269, "symmetry": "Bg", "kinetic_energy_and_motion": "Ca 73%, F 27%"}, {"frequency_cm-1": 313, "symmetry": "Ag", "kinetic_energy_and_motion": "F 91%"}, {"frequency_cm-1": 461, "symmetry": "Bg", "kinetic_energy_and_motion": "F 99%; stretches V–F"}, {"frequency_cm-1": 462, "symmetry": "Ag", "kinetic_energy_and_motion": "F 100%; stretches V–F"}, {"frequency_cm-1": 500, "symmetry": "Bg", "kinetic_energy_and_motion": "F 98%; stretches V–F"}, {"frequency_cm-1": 585, "symmetry": "Ag", "kinetic_energy_and_motion": "F 100%; stretches V–F"}, {"frequency_cm-1": 604, "symmetry": "Bg", "kinetic_energy_and_motion": "F 97%; stretches V–F"}], "optical_modes_by_where_symmetry_allows_them": {"Raman": "8Ag + 10Bg", "infrared": "10Au + 11Bu"}}, "ground_state": {"method": "r²SCAN+U", "program": "dft", "energy_above_hull_meV_per_atom": 0, "magnetic_order": "antiferromagnetic"}, "notes_on_the_results": {"notes": ["The lines' areas aren't calculated. The DFT code gives a magnet's only in a GGA, and in PBEsol without a U this one has no gap, or almost none.", "A separate calculation of its harmonic spectrum, by frozen waves, found no imaginary mode at its own wavevectors."]}, "run_times": {"this_property": ["r²SCAN+U finite-difference Γ-point phonons with their ground state (14 atoms, 75 k-points, spin-polarised): 7.2 min on 16 vCPUs (AMD EPYC).", "PBEsol single point (14 atoms, 48 k-points, spin-polarised): 23 s on 4 vCPUs (Intel Xeon).", "Together these used 2.0 vCPU-hours."]}}